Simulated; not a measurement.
{"formula": "ZrSe2", "space_group": "P2_1/m", "property": "phonon spectrum", "method": {"name": "harmonic phonons by finite displacements in r²SCAN", "program": "The DFT code for the forces and phonopy 4.13 for the interpolation, with our own scripts for the force constants and sums", "known_error": "In our tests of r²SCAN on insulators without moments, the highest optical frequency at Γ, without any longitudinal shift, was typically 1.3% from the measured one (91 crystals) and the entropy at 298 K 1.2% (62), with nine in ten within about 6 and 4%, but one soft polar mode was 30% too low."}, "notes": ["The force constants are from frozen waves at 8 distinct wavevectors, on a superlattice that is at least 7 Å across.", "The LO–TO splitting is from Born charges and ε∞ found by perturbation theory with r²SCAN.", "The optical frequencies at Γ are without the shift of the longitudinal modes.", "On a superlattice under 10 Å across the displacements may be off by 5% or more, since it has few of the long waves on which they rest.", "The sums over the modes are given whether or not the crystal survives to each temperature, and leave out anharmonicity and thermal expansion.", "An instability between the calculated wavevectors could be missed, as could a weak one to a uniform strain.", "The Debye temperature is that of a Debye spectrum with the same mean frequency, and can lie far from the usual one, which rests on the sound waves.", "The dispersion's lines are in the reciprocal axes of the conventional cell, and run from Γ up to the wave that doubles the primitive cell. A point with * is interpolated, which is least sure for the lowest branches, and can make a real mode imaginary. At ζ = 0 the longitudinal modes have their shift for that direction. On a superlattice under 10 Å across, a low mode with * can be off by half or more, as one was in our test of HfVGe.", "Wavevectors q are in the reciprocal axes of the conventional cell."], "values": {"has_imaginary_modes": false, "highest_frequency_cm-1": 261, "optical_frequencies_at_gamma_cm-1": [89, 99, 111, 123, 127, 147, 167, 181, 187, 195, 196, 209, 214, 226, 238], "highest_longitudinal_frequency_at_gamma_cm-1": 261, "frequencies_at_zone_boundary_cm-1": {"q = (0, 0, 1/2)": [49, 55, 55, 62, 102, 118, 138, 148, 153, 161, 174, 181, 192, 194, 207, 212, 253, 259], "q = (1/2, 0, 1/2)": [50, 61, 71, 82, 98, 112, 139, 144, 161, 172, 179, 184, 192, 194, 213, 218, 232, 233], "q = (1/2, 0, 0)": [63, 72, 75, 82, 87, 122, 127, 135, 144, 151, 171, 186, 191, 199, 207, 213, 236, 246], "q = (1/2, 1/2, 0)": [67, 67, 91, 91, 125, 125, 134, 134, 141, 141, 180, 180, 198, 198, 214, 214, 243, 243], "q = (1/2, 1/2, 1/2)": [75, 75, 88, 88, 123, 123, 140, 140, 165, 165, 186, 186, 200, 200, 209, 209, 219, 219], "q = (0, 1/2, 1/2)": [76, 76, 82, 82, 121, 121, 158, 158, 164, 164, 171, 171, 196, 196, 206, 206, 219, 219], "q = (0, 1/2, 0)": [77, 77, 96, 96, 127, 127, 137, 137, 147, 147, 166, 166, 197, 197, 214, 214, 233, 233]}, "dispersion_cm-1": {"(ζ, 0, 0)": {"ζ = 0": [0, 0, 0, 89, 99, 111, 123, 134, 147, 167, 181, 187, 195, 196, 209, 214, 238, 252], "ζ = 1/8*": [19, 21, 30, 89, 99, 112, 123, 135, 147, 166, 180, 186, 194, 197, 208, 214, 237, 252], "ζ = 1/4*": [38, 41, 57, 88, 96, 117, 123, 135, 146, 161, 178, 186, 192, 198, 207, 213, 236, 251], "ζ = 3/8*": [56, 56, 78, 85, 87, 122, 124, 136, 145, 155, 174, 186, 191, 199, 207, 213, 235, 248], "ζ = 1/2": [63, 72, 75, 82, 87, 122, 127, 135, 144, 151, 171, 186, 191, 199, 207, 213, 236, 246]}, "(0, ζ, 0)": {"ζ = 0": [0, 0, 0, 89, 99, 111, 124, 127, 147, 167, 181, 187, 196, 209, 214, 226, 238, 251], "ζ = 1/8*": [17, 29, 45, 99, 100, 112, 127, 129, 146, 164, 179, 182, 198, 210, 213, 224, 233, 250], "ζ = 1/4*": [34, 56, 83, 97, 117, 119, 130, 134, 145, 156, 172, 173, 198, 208, 213, 222, 222, 248], "ζ = 3/8*": [55, 79, 91, 105, 123, 130, 131, 136, 148, 149, 165, 168, 197, 201, 215, 216, 224, 242], "ζ = 1/2": [77, 77, 96, 96, 127, 127, 137, 137, 147, 147, 166, 166, 197, 197, 214, 214, 233, 233]}, "(0, 0, ζ)": {"ζ = 0": [0, 0, 0, 89, 99, 111, 123, 127, 147, 167, 181, 195, 196, 205, 214, 221, 238, 261], "ζ = 1/8*": [14, 14, 32, 85, 95, 112, 127, 132, 147, 168, 180, 195, 196, 200, 214, 220, 241, 261], "ζ = 1/4*": [27, 29, 62, 76, 86, 116, 132, 141, 147, 170, 178, 189, 194, 195, 212, 216, 246, 260], "ζ = 3/8*": [40, 43, 64, 73, 88, 119, 136, 148, 149, 166, 178, 179, 193, 194, 209, 213, 251, 260], "ζ = 1/2": [49, 55, 55, 62, 102, 118, 138, 148, 153, 161, 174, 181, 192, 194, 207, 212, 253, 259]}}, "density_of_states": {"bin_width_cm-1": 20, "percent_of_modes": [0, 1, 4, 8, 10, 8, 9, 12, 12, 10, 15, 7, 3]}, "mean_frequency_cm-1": 153, "mean_frequency_by_element_cm-1": {"Zr": 158, "Se": 150}, "debye_temperature_of_the_mean_frequency_K": 293, "widest_gap_cm-1": 0, "zero_point_energy_meV_per_atom": 28.4, "vibrational_free_energy_meV_per_atom": {"50 K": 28, "100 K": 24, "200 K": 3, "298 K": -28, "600 K": -168, "1000 K": -413}, "vibrational_entropy_J_per_K_mol_atoms": {"50 K": 3.7, "100 K": 12.2, "200 K": 26.1, "298 K": 35.3, "600 K": 52.3, "1000 K": 64.9}, "isochoric_heat_capacity_J_per_K_mol_atoms": {"50 K": 7.7, "100 K": 16.7, "200 K": 22.3, "298 K": 23.7, "600 K": 24.6, "1000 K": 24.8}, "isochoric_specific_heat_at_298_K_J_per_g_K": 0.285, "mean_on_site_force_constant_N_per_m": {"Zr": 157, "Se": 117}, "rms_displacement_along_one_axis_at_298_K_Å": {"Zr": 0.088, "Se": 0.09}, "rms_displacement_along_one_axis_at_0_K_Å": {"Zr": 0.039, "Se": 0.041}, "rms_displacement_by_axis_at_298_K_Å": {"Zr": {"a": 0.092, "b": 0.083, "c": 0.09}, "Se": {"a": 0.091, "b": 0.095, "c": 0.083}}}, "structure": {"cell": {"a": 5.414, "b": 3.97, "c": 6.935, "beta": 107.93}, "sites": [["Zr", "2e", 0.1346, 0.25, 0.2737], ["Se", "2e", 0.7232, 0.25, 0.4308], ["Se", "2e", 0.7281, 0.25, 0.9352]], "relaxed_in": "r²SCAN", "starting_structure": "a calculated one from the Alexandria database"}, "ground_state": {"method": "r²SCAN", "program": "dft", "energy_above_hull_meV_per_atom": 72, "magnetic_order": "none"}, "notes_on_the_results": {"notes": ["The zone's boundary is listed only where a wave doubles the cell. The softest mode there has 65% of its kinetic energy on Se and 35% on Zr, and moves the atoms mostly along b. Se moves furthest.", "The spectrum has no gap wider than 6 cm⁻¹.", "The remaining notes are on the crystal's structure and ground state.", "The crystal lies 72 meV per atom above another structure of this formula, one from the Materials Project in space group P-3m1.", "At its size, the gap in r²SCAN is typically 20 to 40% too narrow, by our tests, and can be under half the real one."]}, "run_times": {"this_property": ["r²SCAN single point (6 atoms, 384 k-points): 18 s on 4 vCPUs (AMD EPYC).", "r²SCAN single point, 50 runs: from 9 s (6 atoms, 384 k-points) to 30 s (12 atoms, 192 k-points) on 16 vCPUs (AMD EPYC), summing to 17 min.", "r²SCAN DFPT permittivity and Born charges with their ground state (6 atoms, 168 k-points, 672-point k-mesh for the density and further k-points of its own for the field's response): 64 s on 16 vCPUs (AMD EPYC).", "phonopy, phonon spectrum and thermal properties from given force constants (6 atoms): 2 s on 4 vCPUs (Intel Xeon).", "phonopy, phonon density of states from given force constants (6 atoms): 2 s on 4 vCPUs (Intel Xeon).", "phonopy, phonon dispersion from given force constants (6 atoms): 1 s on 4 vCPUs (Intel Xeon).", "Together these used 5.0 vCPU-hours."]}}